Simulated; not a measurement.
{"material": "amorphous SiO₂/largely crystalline HfO₂ with an oxide layer of 50% Ce and 50% Gd", "family": "dipole layers between amorphous silica and largely crystalline hafnia", "design": {"dopant": "Ce", "codopant": "Gd", "share": 50}, "added_cations_1e14_per_cm2": {"Ce": 3.63, "Gd": 3.63}, "method": "Learned potentials made this structure. NEP89 quenched the two films, and PET-MAD relaxed them, and then, with every mass set to 25 u, melted the middle of the stack at 5000 K, held it at 3200 K for 4.5 ps, cooled it to 1400 K in 9 ps and then to 100 K, and relaxed it. r²SCAN in VASP at 420 eV (PAW, Γ point, dipole correction) then relaxed it for up to 12 steps, towards 0.12 eV/Å. Atoms tagged 0 stayed where the potentials put them, and those tagged 2 moved as one body. A threshold shift is the vacuum step of a blank, which is the same stack with a layer of HfO₂, less this stack's. The learned potential is poor for open 4f shells, so it melted Y in place of Gd, and only the DFT relaxation tells the two apart. There Gd is trivalent, with its 4f electrons held in the core, so their levels are left out of the gap. Our DFT code has no PAW file of Eu, Gd or Yb with 4f in the core, so VASP calculated these cells. The undoped ones are our DFT code's.", "check_against_measurements": "This method missed its check: for six elements, differences between mean shifts were 0.32 V off, where 0.25 was allowed and predicting no change gives 0.44. That supports a large change's direction, and not its size. The other quantities are unchecked. No measured shift was compared for Ce. Measured with Gd alone, in other stacks: about −0.35 V from a cap of unknown dose, though +0.11 V without the gate's silicon overlayer (Caraveo-Frescas et al., Applied Physics Letters, 2012).", "limits": "There is no silicon channel, gate metal or fixed charge, and the layer was put at the interface by hand. The potentials have no explicit long-range electrostatics. PET-MAD's energies favour large dipoles more than r²SCAN's do, so it probably exaggerates differences between layers. The slab's free faces can set its gap. The melt's height is fixed by an assumed volume for each oxide, which the added thickness mostly repeats.", "note": "This is one small glass. Its step scatters from glass to glass by 0.6 to 1.2 V, depending on the layer, so only the mean of many is a prediction. A state's shares are of its weight inside VASP's PAW spheres, and another division would give other shares.", "zero_of_the_shifts": "The blank only adds HfO₂ to HfO₂, which should shift nothing, yet its vacuum step lies 0.26 ± 0.05 V from that of the stack with no layer, for an unknown cause. So the zero of these shifts is unsure by about that much, and those from the blank were mostly more negative than the measured ones.", "threshold_shift_of_all_cells_V": {"mean": -0.372, "standard_error": 0.061, "cells": 125, "mean_from_the_stack_with_no_layer": -0.116}, "r2SCAN": {"vacuum_step_hafnia_less_silica_eV": -1.792, "slab_gap_eV": 1.276, "highest_filled_state_shares": {"Si": 0.0, "O": 0.91, "Hf": 0.0, "Gd": 0.08, "Ce": 0.0}, "lowest_empty_state_shares": {"Si": 0.0, "O": 0.01, "Hf": 0.0, "Gd": 0.0, "Ce": 0.99}, "threshold_shift_V": -0.3, "largest_force_left_eV_per_angstrom": 0.278, "dopants": {"Ce": {"effective_coordination_number": 5.53, "oxygen_bond_angstrom": 2.264, "share_of_its_oxygens_on_Si": 0.41, "share_of_its_oxygens_on_Hf": 0.68}, "Gd": {"effective_coordination_number": 5.25, "oxygen_bond_angstrom": 2.28, "share_of_its_oxygens_on_Si": 0.55, "share_of_its_oxygens_on_Hf": 0.55}}, "Si_O_Si_bridges": 39, "oxygens_on_one_Si": 18, "O_O_bonds": 0}, "structure_from_the_learned_potentials": {"cell_angstrom": [10.5, 10.5, 29.0], "elements": "Si O Si Si Si O O O O Si O O Si O O O O O Si O O Si O O Si Si O Si O Si O O O O Si O O Si O Si O O O Si Si O Si Si Si O Si O O O Si O O O O O O O O Si O O O O O Si O O O Hf Hf Hf Hf Hf Hf O Hf O Hf O O O O O Hf Hf O O O O Hf O O O Hf O O O O O Hf O O O O Hf Hf Hf Hf O O O O O O O O Hf O Hf O O O Hf O O O O Hf O O O O Hf O Hf O O Hf O Gd Ce O O O O Gd O O O O O Ce Gd Gd O O O Ce Ce O O", "tags": "1111011000111011111000110010011000100100011110010011110001100100001101111212212111112121222112222111121212112122121122111121122111221122222212221111111111111111111111", "positions_angstrom": [[0.202, 5.708, 13.559], [10.174, 2.506, 12.043], [6.433, 9.421, 11.087], [2.632, 7.873, 9.254], [8.864, 7.868, 6.27], [10.381, 0.061, 18.928], [1.898, 7.52, 10.641], [5.533, 2.681, 6.608], [7.373, 4.471, 5.968], [2.384, 2.802, 8.824], [4.319, 0.495, 13.206], [9.271, 3.995, 10.162], [5.342, 4.394, 11.654], [10.433, 10.126, 8.499], [5.304, 10.352, 10.431], [9.176, 1.421, 9.74], [9.753, 7.599, 10.028], [3.294, 1.597, 9.571], [8.284, 7.513, 9.349], [9.747, 3.645, 5.319], [7.304, 3.575, 8.412], [9.928, 2.061, 5.699], [6.07, 8.246, 12.253], [6.043, 9.178, 14.615], [4.35, 5.27, 8.728], [6.373, 3.944, 7.118], [3.258, 9.373, 9.289], [0.784, 9.171, 7.487], [3.167, 4.187, 8.609], [0.373, 7.5, 11.216], [0.245, 6.063, 11.985], [6.188, 0.344, 5.589], [8.029, 0.079, 7.434], [1.421, 7.861, 8.172], [10.445, 1.697, 16.164], [2.064, 2.247, 7.36], [4.922, 0.519, 7.942], [4.848, 2.058, 13.397], [10.311, 8.581, 6.35], [8.949, 4.845, 6.101], [3.718, 6.763, 8.807], [1.162, 4.539, 14.113], [0.176, 8.708, 12.258], [8.449, 4.606, 8.954], [4.155, 0.235, 9.33], [1.906, 10.106, 6.803], [2.13, 1.106, 6.227], [10.08, 2.626, 10.44], [5.07, 1.144, 6.442], [5.334, 5.141, 7.459], [7.064, 9.086, 13.371], [7.285, 10.268, 12.229], [4.741, 2.859, 11.981], [7.779, 5.984, 9.482], [7.746, 10.481, 5.829], [3.649, 1.097, 5.643], [9.071, 6.394, 5.596], [5.144, 4.799, 10.063], [6.882, 4.336, 12.116], [9.815, 1.931, 7.328], [0.899, 1.515, 5.228], [6.302, 2.215, 14.121], [9.45, 4.824, 7.658], [9.256, 0.728, 8.267], [8.181, 7.773, 7.756], [7.981, 8.925, 5.389], [3.199, 8.582, 13.842], [3.594, 2.606, 14.351], [8.751, 1.072, 5.112], [3.189, 10.155, 14.078], [7.303, 8.642, 9.98], [1.057, 2.842, 9.752], [1.529, 6.752, 20.23], [6.89, 9.325, 23.459], [5.051, 5.533, 16.894], [8.64, 6.741, 22.36], [5.138, 1.489, 22.358], [3.581, 1.946, 16.305], [5.138, 6.738, 22.361], [7.824, 9.293, 19.597], [7.051, 4.415, 19.836], [1.71, 1.514, 20.286], [10.327, 2.332, 19.429], [8.428, 8.471, 13.895], [1.637, 0.12, 23.829], [2.429, 9.18, 19.567], [10.393, 5.332, 21.881], [10.057, 7.963, 18.947], [10.389, 9.328, 23.46], [1.638, 6.739, 22.365], [10.385, 0.081, 21.876], [1.051, 4.041, 19.371], [6.779, 5.623, 18.206], [3.387, 0.076, 21.874], [10.389, 4.075, 23.462], [6.89, 2.602, 22.07], [1.636, 2.926, 23.885], [5.048, 3.514, 16.71], [10.269, 5.667, 19.464], [3.408, 10.444, 15.706], [9.095, 3.977, 19.79], [8.64, 8.176, 23.887], [9.806, 2.166, 14.741], [5.138, 0.118, 23.83], [6.949, 0.642, 19.542], [10.39, 7.858, 22.07], [5.203, 4.139, 20.169], [3.386, 5.342, 18.269], [8.637, 0.118, 23.834], [3.521, 0.402, 19.669], [8.64, 1.49, 22.36], [3.389, 9.325, 23.458], [3.268, 7.254, 19.072], [1.638, 8.179, 23.888], [5.139, 1.395, 20.335], [9.169, 5.382, 14.015], [6.891, 0.075, 21.874], [3.388, 7.851, 22.072], [5.417, 1.078, 16.441], [8.315, 6.446, 20.169], [3.303, 1.86, 18.318], [6.866, 2.452, 16.71], [10.388, 2.609, 22.067], [0.484, 9.164, 20.118], [4.857, 7.514, 17.711], [6.89, 7.852, 22.071], [8.636, 5.367, 23.832], [6.804, 7.582, 19.247], [8.651, 1.45, 20.307], [7.413, 8.13, 17.352], [5.139, 2.926, 23.884], [3.385, 5.324, 21.878], [9.123, 9.399, 17.644], [6.945, 2.656, 18.668], [6.886, 5.326, 21.876], [3.388, 2.602, 22.071], [5.137, 5.367, 23.834], [3.387, 4.074, 23.462], [8.64, 2.926, 23.887], [1.636, 1.491, 22.356], [2.057, 7.455, 17.439], [5.139, 8.177, 23.885], [6.889, 4.073, 23.46], [1.638, 5.368, 23.841], [4.661, 6.998, 13.794], [5.534, 9.453, 16.672], [7.764, 3.978, 15.804], [1.681, 0.235, 13.773], [7.582, 0.389, 17.5], [4.448, 5.447, 12.474], [1.289, 2.437, 13.618], [10.1, 5.592, 17.453], [0.761, 6.951, 14.476], [1.519, 2.172, 16.014], [3.602, 5.896, 15.524], [6.221, 6.352, 15.422], [1.641, 5.834, 16.355], [8.147, 3.376, 13.536], [3.216, 3.674, 19.828], [10.215, 0.068, 16.212], [9.68, 8.084, 16.195], [5.164, 9.907, 18.846], [8.322, 6.208, 16.006], [0.043, 9.063, 14.336], [5.078, 7.116, 20.228], [9.83, 2.358, 17.505]]}, "structure_after_r2SCAN": {"cell_angstrom": [10.5, 10.5, 29.0], "elements": "Si O Si Si Si O O O O Si O O Si O O O O O Si O O Si O O Si Si O Si O Si O O O O Si O O Si O Si O O O Si Si O Si Si Si O Si O O O Si O O O O O O O O Si O O O O O Si O O O Hf Hf Hf Hf Hf Hf O Hf O Hf O O O O O Hf Hf O O O O Hf O O O Hf O O O O O Hf O O O O Hf Hf Hf Hf O O O O O O O O Hf O Hf O O O Hf O O O O Hf O O O O Hf O Hf O O Hf O Gd Ce O O O O Gd O O O O O Ce Gd Gd O O O Ce Ce O O", "tags": "1111011000111011111000110010011000100100011110010011110001100100001101111212212111112121222112222111121212112122121122111121122111221122222212221111111111111111111111", "positions_angstrom": [[0.145, 5.854, 13.56], [10.149, 2.532, 12.013], [6.425, 9.461, 11.061], [2.64, 7.885, 9.245], [8.864, 7.868, 6.27], [10.205, 0.27, 18.856], [1.883, 7.599, 10.644], [5.533, 2.681, 6.608], [7.373, 4.471, 5.968], [2.384, 2.802, 8.824], [4.251, 0.612, 13.182], [9.235, 4.005, 10.175], [5.213, 4.494, 11.653], [10.433, 10.126, 8.499], [5.302, 10.408, 10.435], [9.159, 1.424, 9.735], [9.736, 7.637, 10.003], [3.277, 1.602, 9.586], [8.262, 7.524, 9.343], [9.747, 3.645, 5.319], [7.304, 3.575, 8.412], [9.928, 2.061, 5.699], [5.999, 8.315, 12.235], [6.022, 9.407, 14.58], [4.35, 5.27, 8.728], [6.373, 3.944, 7.118], [3.277, 9.378, 9.283], [0.784, 9.171, 7.487], [3.167, 4.187, 8.609], [0.35, 7.576, 11.19], [0.22, 6.15, 11.98], [6.188, 0.344, 5.589], [8.029, 0.079, 7.434], [1.421, 7.861, 8.172], [10.347, 1.862, 16.102], [2.064, 2.247, 7.36], [4.922, 0.519, 7.942], [4.801, 2.16, 13.391], [10.311, 8.581, 6.35], [8.949, 4.845, 6.101], [3.718, 6.763, 8.807], [1.101, 4.702, 14.151], [0.099, 8.786, 12.227], [8.44, 4.618, 8.946], [4.15, 0.251, 9.326], [1.906, 10.106, 6.803], [2.13, 1.106, 6.227], [10.062, 2.638, 10.413], [5.07, 1.144, 6.442], [5.334, 5.141, 7.459], [7.009, 9.13, 13.349], [7.307, 10.287, 12.2], [4.733, 2.922, 11.956], [7.77, 5.992, 9.482], [7.746, 10.481, 5.829], [3.649, 1.097, 5.643], [9.071, 6.394, 5.596], [5.156, 4.834, 10.055], [6.702, 4.592, 12.24], [9.815, 1.931, 7.328], [0.899, 1.515, 5.228], [6.236, 2.331, 14.159], [9.45, 4.824, 7.658], [9.256, 0.728, 8.267], [8.181, 7.773, 7.756], [7.981, 8.925, 5.389], [3.152, 8.703, 13.814], [3.545, 2.739, 14.316], [8.751, 1.072, 5.112], [3.107, 10.276, 14.037], [7.278, 8.653, 9.971], [1.039, 2.865, 9.734], [1.375, 6.927, 20.142], [6.72, 9.525, 23.36], [4.906, 5.714, 16.869], [8.47, 6.941, 22.261], [4.968, 1.69, 22.259], [3.473, 2.115, 16.265], [4.968, 6.939, 22.262], [7.633, 9.506, 19.481], [6.911, 4.608, 19.735], [1.534, 1.711, 20.202], [10.161, 2.53, 19.36], [8.325, 8.424, 13.882], [1.467, 0.32, 23.73], [2.264, 9.377, 19.52], [10.223, 5.533, 21.782], [9.894, 8.187, 18.89], [10.22, 9.528, 23.361], [1.468, 6.94, 22.266], [10.216, 0.282, 21.777], [0.866, 4.247, 19.247], [6.654, 5.83, 18.12], [3.217, 0.277, 21.775], [10.22, 4.276, 23.363], [6.72, 2.803, 21.971], [1.467, 3.126, 23.786], [4.902, 3.698, 16.657], [10.106, 5.857, 19.405], [3.308, 10.596, 15.658], [8.943, 4.171, 19.736], [8.47, 8.377, 23.788], [9.746, 2.331, 14.673], [4.968, 0.318, 23.732], [6.78, 0.861, 19.44], [10.22, 8.058, 21.971], [5.057, 4.402, 20.027], [3.203, 5.567, 18.188], [8.467, 0.319, 23.736], [3.366, 0.584, 19.593], [8.47, 1.69, 22.26], [3.22, 9.526, 23.359], [3.107, 7.466, 19.027], [1.469, 8.38, 23.789], [4.965, 1.612, 20.239], [9.114, 5.534, 14.006], [6.721, 0.276, 21.775], [3.218, 8.052, 21.974], [5.269, 1.246, 16.449], [8.151, 6.651, 20.082], [3.139, 2.023, 18.245], [6.715, 2.634, 16.614], [10.219, 2.81, 21.968], [0.315, 9.392, 20.04], [4.746, 7.679, 17.688], [6.72, 8.052, 21.972], [8.466, 5.568, 23.732], [6.637, 7.779, 19.164], [8.475, 1.646, 20.219], [7.28, 8.328, 17.271], [4.969, 3.126, 23.785], [3.215, 5.525, 21.779], [8.964, 9.602, 17.583], [6.805, 2.858, 18.575], [6.717, 5.526, 21.777], [3.218, 2.803, 21.972], [4.967, 5.567, 23.735], [3.218, 4.274, 23.362], [8.471, 3.127, 23.788], [1.466, 1.692, 22.257], [1.99, 7.729, 17.377], [4.969, 8.377, 23.786], [6.719, 4.274, 23.36], [1.469, 5.569, 23.742], [4.531, 7.03, 13.698], [5.373, 9.599, 16.599], [7.629, 4.165, 15.739], [1.596, 0.339, 13.716], [7.458, 0.601, 17.421], [4.161, 5.473, 12.373], [1.257, 2.592, 13.549], [9.953, 5.833, 17.401], [0.668, 7.129, 14.449], [1.434, 2.284, 15.956], [3.473, 6.042, 15.493], [6.062, 6.534, 15.391], [1.509, 6.056, 16.343], [8.089, 3.531, 13.494], [3.053, 3.855, 19.75], [10.068, 0.243, 16.15], [9.564, 8.278, 16.15], [4.987, 10.095, 18.773], [8.19, 6.441, 15.925], [-0.061, 9.232, 14.293], [4.92, 7.334, 20.162], [9.742, 2.553, 17.431]]}, "run_times": ["melt and quench of 2 cells with the learned potential PET-MAD, 64 runs (166 atoms): 2,301 to 6,951 s each on 4 vCPUs (AMD EPYC, Intel Xeon).", "r²SCAN relaxation in VASP, 128 runs (166 atoms): 1,410 to 22,341 s each on 16 vCPUs (AMD EPYC, Intel Xeon).", "HSE06 single point in VASP, 4 runs (166 atoms): 1,555 to 2,785 s each on 16 vCPUs (AMD EPYC, Intel Xeon)."]}